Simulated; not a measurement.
{"formula": "Mo4GaSiC2", "space_group": "P-6m2", "property": "plasma frequency and Fermi velocity", "method": {"name": "r²SCAN", "program": "The DFT code and BoltzTraP2 26.3.1", "known_error": "In our tests on 28 metals, its plasma frequencies missed the measured ones by 13% in the median and were mostly too high, most of all in the magnets Fe and FeSn, at 1.7 and 2.6 times the measured."}, "notes": ["BoltzTraP2 interpolated the bands from 455 irreducible k-points. The sums over the Fermi surface are at 300 K, without spin–orbit coupling. The plasma frequency is Drude's, unscreened. All electrons are taken to have one mean free path λ, which isn't calculated. Correlations that make electrons heavier are left out."], "values": {"plasma_frequency_eV": 4.84, "rms_fermi_velocity_1e5_m_per_s": 4.78, "resistivity_times_mean_free_path_1e-16_ohm_m2": 10.4, "lowest_plasma_frequency_eV": 3.06, "highest_plasma_frequency_eV": 5.52, "resistivity_times_mean_free_path_along_best_axis_1e-16_ohm_m2": 8.08, "resistivity_times_mean_free_path_along_worst_axis_1e-16_ohm_m2": 24.2}, "structure": {"cell": {"a": 3.093, "c": 12.607}, "sites": [["Mo", "2g", 0, 0, 0.351], ["Mo", "2h", "1/3", "2/3", 0.169], ["Ga", "1a", 0, 0, 0], ["Si", "1d", "1/3", "2/3", 0.5], ["C", "2i", "2/3", "1/3", 0.2564]], "relaxed_in": "r²SCAN", "starting_structure": "a calculated one from the Open Quantum Materials Database"}, "ground_state": {"method": "r²SCAN", "program": "dft", "energy_above_hull_meV_per_atom": 120, "magnetic_order": "none"}, "notes_on_the_results": {"notes": ["The plasma frequency is 5.52 eV in the ab plane and 3.06 along c, with a root mean square of 4.84. On their own k-mesh, these sums have 0.51 states per eV and atom at the Fermi level.", "The resistivity times λ is 8.08 × 10⁻¹⁶ Ω m² in the ab plane and 24.2 along c, with a harmonic mean of 10.4."]}, "run_times": {"this_property": ["r²SCAN single point with band energies, 2 runs (8 atoms, 676 k-points): 45 s (bands at 81 k-points) and 51 s (bands at 192 k-points) on 4 vCPUs (Intel Xeon).", "r²SCAN single point with band energies, 3 runs (8 atoms, 676 k-points): from 12 s to 21 s (both of those: bands at 320 k-points) on 16 vCPUs (Intel Xeon), summing to 49 s.", "BoltzTraP2, band interpolation and Boltzmann transport, 3 runs (8 atoms, 6 bands): from 6 s (81 irreducible k-points) to 9 s (455 irreducible k-points) on 4 vCPUs (AMD EPYC), summing to 21 s.", "Together these used 21 vCPU-minutes."]}}